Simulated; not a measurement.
{"material": "amorphous Ta₀.₉Sr₀.₁O₂.₃₅ on 4H-SiC", "family": "amorphous insulators on GaN and silicon carbide", "design": {"channel": "4H-SiC", "host": "Ta", "guest": "Sr", "share": 0.1, "nitrogen": 0}, "what": "one periodic stack of amorphous Ta₀.₉Sr₀.₁O₂.₃₅ and 4H-SiC(0001), with two interfaces", "formula": "Sr3Ta26C120H24O80Si120", "method": "Quenched from the melt with the learned potential PET-MAD, and partly relaxed in r²SCAN with the channel's inner planes held. The barriers use this stack's line-up, HSE06 edges for the channel, and dielectric-dependent PBE0 edges for the vibrating glass. The channel is two mirrored halves, whose backs are capped with hydrogen and face each other across a gap.", "check_against_measurements": {"summary": "Barriers for holes were compared with 18 photoemission values from three groups, mostly of simple oxides on GaN. A change of insulator within one group's values was 0.63 eV off, against 1.03 eV for predicting no change, but among the metal oxides alone it was hardly better than predicting no change. Barriers for electrons failed the same check (1.6 eV off, no better than no change), and oxynitrides, the interface's own dipole and the other properties are unchecked.", "properties": {"barrier for holes": {"bar": "missed, with an error in a change of 0.63 eV, where 0.5 was allowed and predicting no change gives 1.03", "least_change_taken_as_resolved": "0.65 eV"}}, "failed": {"barrier for electrons": "an error in a change of 1.63 eV, against a bar of 0.50 and 1.60 for predicting no change"}}, "known_limit": "Against 12 measured cases on GaN and SiC, ten of this method's conduction edges were within about 0.8 eV, as often high as low. MgO's was about 3 eV too low, and that of an oxide of Al and Ti 1.5 eV too high. So a change in the barrier for electrons between insulators was no better than predicting none.", "caveats": ["By our own rule, a cell is partly crystallised if its cations' strongest Bragg peak is over half a perfect crystal's. Glassy ones have 0.15 to 0.4 of it, and some lie between.", "The hybrid's gaps of these glasses can miss those of real films by about 2 eV either way. Silica's is 9.9 eV against a measured 8.9 (Afanas'ev and Stesmans, 2000), and MgO's barriers on GaN are 2.3 eV for holes and 0.1 for electrons, against a measured 1.2 and 2.8 (Supardan and colleagues, 2019)."], "quench_ps": 13.8, "partly_crystallised": false, "strongest_bragg_peak_of_the_cations": 0.265, "barriers_ev": {"electrons": -0.123, "holes": 2.718}, "r2scan_gap_at_one_k_point_ev": 2.014, "largest_force_left_ev_angstrom": 0.14, "structure_from_learned_potential": {"lattice_angstrom": [[9.228, 5.328, 0.0], [-9.228, 5.328, 0.0], [0.0, 0.0, 46.062]], "sites_fractional": [["Si", 0.9992, 0.5026, 0.5961], ["Si", 0.1652, 0.8377, 0.5966], ["Si", 0.9982, 0.9998, 0.5946], ["Si", 0.1703, 0.3391, 0.5958], ["Si", 0.3339, 0.6675, 0.5946], ["Si", 0.3313, 0.1692, 0.5955], ["Si", 0.4985, 0.5046, 0.5955], ["Si", 0.6656, 0.8352, 0.5941], ["Si", 0.5019, 0.0032, 0.5937], ["Si", 0.6614, 0.3317, 0.5931], ["Si", 0.828, 0.6688, 0.596], ["Si", 0.8316, 0.1715, 0.5941], ["C", 0.1658, 0.6704, 0.5827], ["C", 0.3323, 0.0026, 0.5819], ["C", 0.1654, 0.1693, 0.5818], ["C", 0.3333, 0.502, 0.5806], ["C", 0.4989, 0.8349, 0.5808], ["C", 0.4956, 0.3361, 0.5816], ["C", 0.6643, 0.6676, 0.5807], ["C", 0.8333, 0.0033, 0.5815], ["C", 0.6657, 0.168, 0.5792], ["C", 0.8321, 0.5022, 0.5824], ["C", 0.998, 0.8327, 0.5817], ["C", 0.0023, 0.3377, 0.5821], ["Si", 0.1663, 0.6675, 0.541], ["Si", 0.3328, 0.0004, 0.5406], ["Si", 0.1666, 0.1674, 0.5406], ["Si", 0.3335, 0.5002, 0.5402], ["Si", 0.4998, 0.8334, 0.5401], ["Si", 0.4986, 0.3337, 0.5404], ["Si", 0.6661, 0.6665, 0.5402], ["Si", 0.8334, 0.0005, 0.5404], ["Si", 0.6665, 0.1666, 0.5395], ["Si", 0.8336, 0.5008, 0.5408], ["Si", 0.9996, 0.8328, 0.5406], ["Si", 0.0008, 0.3344, 0.5407], ["C", 0.1667, 0.5, 0.5267], ["C", 0.3333, 0.8333, 0.5267], ["C", 0.1667, 1.0, 0.5267], ["C", 0.3333, 0.3333, 0.5267], ["C", 0.5, 0.6667, 0.5267], ["C", 0.5, 0.1667, 0.5267], ["C", 0.6667, 0.5, 0.5267], ["C", 0.8333, 0.8333, 0.5267], ["C", 0.6667, 1.0, 0.5267], ["C", 0.8333, 0.3333, 0.5267], ["C", 0.0, 0.6667, 0.5267], ["C", 0.0, 0.1667, 0.5267], ["Si", 0.1667, 0.5, 0.4856], ["Si", 0.3333, 0.8333, 0.4856], ["Si", 0.1667, 1.0, 0.4856], ["Si", 0.3333, 0.3333, 0.4856], ["Si", 0.5, 0.6667, 0.4856], ["Si", 0.5, 0.1667, 0.4856], ["Si", 0.6667, 0.5, 0.4856], ["Si", 0.8333, 0.8333, 0.4856], ["Si", 0.6667, 1.0, 0.4856], ["Si", 0.8333, 0.3333, 0.4856], ["Si", 0.0, 0.6667, 0.4856], ["Si", 0.0, 0.1667, 0.4856], ["C", 0.1667, 0.6667, 0.4719], ["C", 0.3333, 0.0, 0.4719], ["C", 0.1667, 0.1667, 0.4719], ["C", 0.3333, 0.5, 0.4719], ["C", 0.5, 0.8333, 0.4719], ["C", 0.5, 0.3333, 0.4719], ["C", 0.6667, 0.6667, 0.4719], ["C", 0.8333, 0.0, 0.4719], ["C", 0.6667, 0.1667, 0.4719], ["C", 0.8333, 0.5, 0.4719], ["C", 0.0, 0.8333, 0.4719], ["C", 0.0, 0.3333, 0.4719], ["Si", 0.1667, 0.6667, 0.4309], ["Si", 0.3333, 0.0, 0.4309], ["Si", 0.1667, 0.1667, 0.4309], ["Si", 0.3333, 0.5, 0.4309], ["Si", 0.5, 0.8333, 0.4309], ["Si", 0.5, 0.3333, 0.4309], ["Si", 0.6667, 0.6667, 0.4309], ["Si", 0.8333, 0.0, 0.4309], ["Si", 0.6667, 0.1667, 0.4309], ["Si", 0.8333, 0.5, 0.4309], ["Si", 0.0, 0.8333, 0.4309], ["Si", 0.0, 0.3333, 0.4309], ["C", 1.0, 0.5, 0.4174], ["C", 0.1667, 0.8333, 0.4174], ["C", 0.0, 0.0, 0.4174], ["C", 0.1667, 0.3333, 0.4174], ["C", 0.3333, 0.6667, 0.4174], ["C", 0.3333, 0.1667, 0.4174], ["C", 0.5, 0.5, 0.4174], ["C", 0.6667, 0.8333, 0.4174], ["C", 0.5, 1.0, 0.4174], ["C", 0.6667, 0.3333, 0.4174], ["C", 0.8333, 0.6667, 0.4174], ["C", 0.8333, 0.1667, 0.4174], ["Si", 1.0, 0.5, 0.3763], ["Si", 0.1667, 0.8333, 0.3763], ["Si", 0.0, 0.0, 0.3763], ["Si", 0.1667, 0.3333, 0.3763], ["Si", 0.3333, 0.6667, 0.3763], ["Si", 0.3333, 0.1667, 0.3763], ["Si", 0.5, 0.5, 0.3763], ["Si", 0.6667, 0.8333, 0.3763], ["Si", 0.5, 1.0, 0.3763], ["Si", 0.6667, 0.3333, 0.3763], ["Si", 0.8333, 0.6667, 0.3763], ["Si", 0.8333, 0.1667, 0.3763], ["C", 0.1667, 0.6667, 0.3626], ["C", 0.3333, 0.0, 0.3626], ["C", 0.1667, 0.1667, 0.3626], ["C", 0.3333, 0.5, 0.3626], ["C", 0.5, 0.8333, 0.3626], ["C", 0.5, 0.3333, 0.3626], ["C", 0.6667, 0.6667, 0.3626], ["C", 0.8333, 0.0, 0.3626], ["C", 0.6667, 0.1667, 0.3626], ["C", 0.8333, 0.5, 0.3626], ["C", 0.0, 0.8333, 0.3626], ["C", 0.0, 0.3333, 0.3626], ["H", 0.1667, 0.6667, 0.3394], ["H", 0.3333, 0.0, 0.3394], ["H", 0.1667, 0.1667, 0.3394], ["H", 0.3333, 0.5, 0.3394], ["H", 0.5, 0.8333, 0.3394], ["H", 0.5, 0.3333, 0.3394], ["H", 0.6667, 0.6667, 0.3394], ["H", 0.8333, 0.0, 0.3394], ["H", 0.6667, 0.1667, 0.3394], ["H", 0.8333, 0.5, 0.3394], ["H", 0.0, 0.8333, 0.3394], ["H", 0.0, 0.3333, 0.3394], ["Si", 0.9988, 0.4999, 0.0025], ["Si", 0.1649, 0.8342, 0.0006], ["Si", 0.9991, 0.0017, 0.9998], ["Si", 0.1641, 0.3324, 0.9991], ["Si", 0.3261, 0.6593, 0.9988], ["Si", 0.3414, 0.1699, 0.9981], ["Si", 0.5024, 0.4946, 0.9966], ["Si", 0.6625, 0.8347, 0.9983], ["Si", 0.4968, 0.9966, 0.0018], ["Si", 0.669, 0.3338, 0.0023], ["Si", 0.836, 0.6685, 0.999], ["Si", 0.8305, 0.1646, 0.0006], ["C", 0.1663, 0.6675, 0.0143], ["C", 0.332, 0.0006, 0.0136], ["C", 0.1696, 0.1677, 0.012], ["C", 0.3338, 0.4967, 0.012], ["C", 0.4946, 0.8274, 0.0134], ["C", 0.5017, 0.3337, 0.0142], ["C", 0.6664, 0.6672, 0.0113], ["C", 0.831, 0.9985, 0.0136], ["C", 0.6658, 0.1643, 0.0146], ["C", 0.834, 0.5029, 0.0146], ["C", 0.9988, 0.8352, 0.0137], ["C", 0.9982, 0.331, 0.0142], ["Si", 0.1673, 0.6672, 0.0549], ["Si", 0.333, 0.0005, 0.0545], ["Si", 0.1678, 0.1672, 0.0538], ["Si", 0.3339, 0.4993, 0.0537], ["Si", 0.4988, 0.8315, 0.0544], ["Si", 0.4997, 0.3337, 0.0546], ["Si", 0.6663, 0.6667, 0.0534], ["Si", 0.8327, 0.9993, 0.0545], ["Si", 0.6667, 0.1661, 0.0551], ["Si", 0.8333, 0.5011, 0.0551], ["Si", 0.9994, 0.8337, 0.0545], ["Si", 0.9998, 0.3326, 0.0549], ["C", 0.1667, 0.5, 0.0682], ["C", 0.3333, 0.8333, 0.0682], ["C", 0.1667, 1.0, 0.0682], ["C", 0.3333, 0.3333, 0.0682], ["C", 0.5, 0.6667, 0.0682], ["C", 0.5, 0.1667, 0.0682], ["C", 0.6667, 0.5, 0.0682], ["C", 0.8333, 0.8333, 0.0682], ["C", 0.6667, 1.0, 0.0682], ["C", 0.8333, 0.3333, 0.0682], ["C", 0.0, 0.6667, 0.0682], ["C", 0.0, 0.1667, 0.0682], ["Si", 0.1667, 0.5, 0.1093], ["Si", 0.3333, 0.8333, 0.1093], ["Si", 0.1667, 1.0, 0.1093], ["Si", 0.3333, 0.3333, 0.1093], ["Si", 0.5, 0.6667, 0.1093], ["Si", 0.5, 0.1667, 0.1093], ["Si", 0.6667, 0.5, 0.1093], ["Si", 0.8333, 0.8333, 0.1093], ["Si", 0.6667, 1.0, 0.1093], ["Si", 0.8333, 0.3333, 0.1093], ["Si", 0.0, 0.6667, 0.1093], ["Si", 0.0, 0.1667, 0.1093], ["C", 0.1667, 0.6667, 0.123], ["C", 0.3333, 0.0, 0.123], ["C", 0.1667, 0.1667, 0.123], ["C", 0.3333, 0.5, 0.123], ["C", 0.5, 0.8333, 0.123], ["C", 0.5, 0.3333, 0.123], ["C", 0.6667, 0.6667, 0.123], ["C", 0.8333, 0.0, 0.123], ["C", 0.6667, 0.1667, 0.123], ["C", 0.8333, 0.5, 0.123], ["C", 0.0, 0.8333, 0.123], ["C", 0.0, 0.3333, 0.123], ["Si", 0.1667, 0.6667, 0.164], ["Si", 0.3333, 0.0, 0.164], ["Si", 0.1667, 0.1667, 0.164], ["Si", 0.3333, 0.5, 0.164], ["Si", 0.5, 0.8333, 0.164], ["Si", 0.5, 0.3333, 0.164], ["Si", 0.6667, 0.6667, 0.164], ["Si", 0.8333, 0.0, 0.164], ["Si", 0.6667, 0.1667, 0.164], ["Si", 0.8333, 0.5, 0.164], ["Si", 0.0, 0.8333, 0.164], ["Si", 0.0, 0.3333, 0.164], ["C", 1.0, 0.5, 0.1775], ["C", 0.1667, 0.8333, 0.1775], ["C", 0.0, 0.0, 0.1775], ["C", 0.1667, 0.3333, 0.1775], ["C", 0.3333, 0.6667, 0.1775], ["C", 0.3333, 0.1667, 0.1775], ["C", 0.5, 0.5, 0.1775], ["C", 0.6667, 0.8333, 0.1775], ["C", 0.5, 1.0, 0.1775], ["C", 0.6667, 0.3333, 0.1775], ["C", 0.8333, 0.6667, 0.1775], ["C", 0.8333, 0.1667, 0.1775], ["Si", 1.0, 0.5, 0.2186], ["Si", 0.1667, 0.8333, 0.2186], ["Si", 0.0, 0.0, 0.2186], ["Si", 0.1667, 0.3333, 0.2186], ["Si", 0.3333, 0.6667, 0.2186], ["Si", 0.3333, 0.1667, 0.2186], ["Si", 0.5, 0.5, 0.2186], ["Si", 0.6667, 0.8333, 0.2186], ["Si", 0.5, 1.0, 0.2186], ["Si", 0.6667, 0.3333, 0.2186], ["Si", 0.8333, 0.6667, 0.2186], ["Si", 0.8333, 0.1667, 0.2186], ["C", 0.1667, 0.6667, 0.2323], ["C", 0.3333, 0.0, 0.2323], ["C", 0.1667, 0.1667, 0.2323], ["C", 0.3333, 0.5, 0.2323], ["C", 0.5, 0.8333, 0.2323], ["C", 0.5, 0.3333, 0.2323], ["C", 0.6667, 0.6667, 0.2323], ["C", 0.8333, 0.0, 0.2323], ["C", 0.6667, 0.1667, 0.2323], ["C", 0.8333, 0.5, 0.2323], ["C", 0.0, 0.8333, 0.2323], ["C", 0.0, 0.3333, 0.2323], ["H", 0.1667, 0.6667, 0.2556], ["H", 0.3333, 0.0, 0.2556], ["H", 0.1667, 0.1667, 0.2556], ["H", 0.3333, 0.5, 0.2556], ["H", 0.5, 0.8333, 0.2556], ["H", 0.5, 0.3333, 0.2556], ["H", 0.6667, 0.6667, 0.2556], ["H", 0.8333, 0.0, 0.2556], ["H", 0.6667, 0.1667, 0.2556], ["H", 0.8333, 0.5, 0.2556], ["H", 0.0, 0.8333, 0.2556], ["H", 0.0, 0.3333, 0.2556], ["O", 0.496, 0.8562, 0.9112], ["O", 0.779, 0.3605, 0.6733], ["O", 0.2547, 0.6037, 0.9064], ["O", 0.2081, 0.8521, 0.9114], ["O", 0.8561, 0.0849, 0.7304], ["O", 0.3606, 0.6414, 0.8453], ["O", 0.2928, 0.6286, 0.9637], ["Ta", 0.2677, 0.9229, 0.7858], ["Sr", 0.8239, 0.5502, 0.8753], ["O", 0.4944, 0.5159, 0.6315], ["Ta", 0.4552, 0.5267, 0.8463], ["O", 0.5037, 0.6773, 0.674], ["Ta", 0.8041, 0.9823, 0.8028], ["O", 0.0986, 0.1197, 0.9091], ["O", 0.6634, 0.2591, 0.7743], ["O", 0.4428, 0.9534, 0.8642], ["O", 0.2085, 0.1002, 0.8489], ["O", 0.7892, 0.8174, 0.7831], ["O", 0.0812, 0.0954, 0.6812], ["O", 0.7159, 0.0554, 0.6772], ["O", 0.1744, 0.0355, 0.7892], ["Ta", 0.3691, 0.3658, 0.7324], ["O", 0.7302, 0.5146, 0.8044], ["Ta", 0.1091, 0.3712, 0.7881], ["O", 0.0016, 0.5726, 0.9176], ["O", 0.6639, 0.2157, 0.8339], ["O", 0.5391, 0.3226, 0.7201], ["O", 0.9625, 0.5883, 0.6968], ["Ta", 0.6015, 0.3127, 0.8061], ["O", 0.3031, 0.9338, 0.7469], ["Ta", 0.6637, 0.6138, 0.7774], ["O", 0.6852, 0.5653, 0.6846], ["O", 0.1213, 0.7451, 0.7991], ["O", 0.6177, 0.1634, 0.9221], ["O", 0.2517, 0.97, 0.6881], ["O", 0.0012, 0.5061, 0.6321], ["O", 0.5648, 0.0701, 0.7308], ["Ta", 0.5463, 0.2886, 0.9364], ["O", 0.6682, 0.8293, 0.6291], ["Ta", 0.663, 0.1781, 0.6535], ["Ta", 0.3035, 0.7851, 0.8899], ["O", 0.3128, 0.1595, 0.632], ["O", 0.8197, 0.1839, 0.6289], ["O", 0.4699, 0.3392, 0.8374], ["O", 0.0017, 0.4994, 0.9674], ["O", 0.9957, 0.0176, 0.9642], ["O", 0.5137, 0.4804, 0.9617], ["O", 0.8074, 0.3394, 0.7246], ["O", 0.6156, 0.6184, 0.868], ["O", 0.1963, 0.3611, 0.6314], ["O", 0.5142, 0.0097, 0.6291], ["Ta", 0.7572, 0.483, 0.7111], ["O", 0.8172, 0.8724, 0.6816], ["O", 0.6392, 0.3065, 0.6274], ["O", 0.3373, 0.6586, 0.6296], ["Ta", 0.9734, 0.143, 0.9365], ["O", 0.7734, 0.5803, 0.7459], ["Sr", 0.3771, 0.8349, 0.6673], ["Ta", 0.1278, 0.4971, 0.9381], ["O", 0.2452, 0.3527, 0.817], ["O", 0.984, 0.2872, 0.6829], ["O", 0.2046, 0.5633, 0.677], ["O", 0.5013, 0.9928, 0.9667], ["O", 0.9056, 0.7663, 0.9067], ["O", 0.9358, 0.3117, 0.7697], ["O", 0.9844, 0.1399, 0.8038], ["Ta", 0.2051, 0.6422, 0.822], ["O", 0.5369, 0.5972, 0.8079], ["O", 0.6487, 0.4479, 0.9132], ["O", 0.4172, 0.0913, 0.8108], ["O", 0.8559, 0.6769, 0.9632], ["O", 0.3328, 0.4025, 0.6942], ["Ta", 0.4103, 0.0984, 0.7165], ["O", 0.6909, 0.9519, 0.8365], ["O", 0.1374, 0.3297, 0.963], ["O", 0.1658, 0.7152, 0.8581], ["Ta", 0.2879, 0.205, 0.8125], ["O", 0.6905, 0.0345, 0.7829], ["Ta", 0.8938, 0.081, 0.6911], ["O", 0.3978, 0.1916, 0.9039], ["Ta", 0.2565, 0.2014, 0.8845], ["O", 0.1692, 0.8576, 0.6326], ["O", 0.5066, 0.1271, 0.6795], ["O", 0.8011, 0.0201, 0.917], ["Ta", 0.9942, 0.4646, 0.6722], ["O", 0.4415, 0.3096, 0.7827], ["Ta", 0.5424, 0.0077, 0.8309], ["O", 0.2822, 0.1614, 0.7308], ["O", 0.5163, 0.5507, 0.7488], ["O", 0.8096, 0.6755, 0.6312], ["Ta", 0.6924, 0.7145, 0.6591], ["O", 0.8255, 0.1532, 0.9645], ["O", 0.0177, 0.3215, 0.9173], ["O", 0.1515, 0.8315, 0.9656], ["O", 0.3179, 0.3939, 0.8773], ["Sr", 0.6437, 0.6735, 0.9254], ["Ta", 0.1658, 0.0193, 0.6557], ["Ta", 0.3348, 0.5069, 0.6587], ["O", 0.0547, 0.452, 0.824], ["Ta", 0.6249, 0.9996, 0.9362], ["O", 0.2124, 0.3428, 0.7559], ["Ta", 0.0122, 0.7375, 0.9341], ["Ta", 0.754, 0.1827, 0.7479], ["O", 0.3951, 0.855, 0.8062], ["O", 0.0093, 0.9928, 0.6297], ["O", 0.6536, 0.8507, 0.9629], ["O", 0.6792, 0.3355, 0.9674], ["O", 0.3734, 0.1842, 0.9632], ["O", 0.2365, 0.573, 0.7845]]}, "structure_after_r2scan": {"lattice_angstrom": [[9.228, 5.328, 0.0], [-9.228, 5.328, 0.0], [0.0, 0.0, 46.062]], "sites_fractional": [["Si", 0.0008, 0.5005, 0.5957], ["Si", 0.1657, 0.8346, 0.5958], ["Si", 0.0003, 0.9986, 0.5946], ["Si", 0.1719, 0.3368, 0.5954], ["Si", 0.3358, 0.6654, 0.5949], ["Si", 0.3328, 0.1666, 0.5952], ["Si", 0.5006, 0.5024, 0.5951], ["Si", 0.6671, 0.833, 0.5943], ["Si", 0.5031, 0.0009, 0.5936], ["Si", 0.6638, 0.3303, 0.5933], ["Si", 0.8301, 0.6666, 0.5953], ["Si", 0.8341, 0.1696, 0.5937], ["C", 0.1677, 0.6682, 0.5827], ["C", 0.3337, 0.0006, 0.5819], ["C", 0.167, 0.1676, 0.5818], ["C", 0.3351, 0.5006, 0.5807], ["C", 0.5003, 0.833, 0.5811], ["C", 0.4978, 0.334, 0.5818], ["C", 0.6659, 0.6662, 0.5807], ["C", 0.8347, 0.0012, 0.5817], ["C", 0.6672, 0.1667, 0.5794], ["C", 0.8336, 0.5003, 0.5823], ["C", 0.999, 0.8314, 0.5814], ["C", 0.004, 0.336, 0.5819], ["Si", 0.1667, 0.667, 0.5409], ["Si", 0.3332, 0.0001, 0.5405], ["Si", 0.1668, 0.167, 0.5405], ["Si", 0.3338, 0.5001, 0.5401], ["Si", 0.5, 0.833, 0.5402], ["Si", 0.4989, 0.3333, 0.5404], ["Si", 0.6662, 0.6662, 0.5402], ["Si", 0.8335, 0.0, 0.5404], ["Si", 0.6666, 0.1663, 0.5395], ["Si", 0.8337, 0.5003, 0.5407], ["Si", 0.9997, 0.8325, 0.5405], ["Si", 0.0011, 0.334, 0.5406], ["C", 0.1667, 0.5, 0.5267], ["C", 0.3333, 0.8333, 0.5267], ["C", 0.1667, 1.0, 0.5267], ["C", 0.3333, 0.3333, 0.5267], ["C", 0.5, 0.6667, 0.5267], ["C", 0.5, 0.1667, 0.5267], ["C", 0.6667, 0.5, 0.5267], ["C", 0.8333, 0.8333, 0.5267], ["C", 0.6667, 1.0, 0.5267], ["C", 0.8333, 0.3333, 0.5267], ["C", 0.0, 0.6667, 0.5267], ["C", 0.0, 0.1667, 0.5267], ["Si", 0.1667, 0.5, 0.4856], ["Si", 0.3333, 0.8333, 0.4856], ["Si", 0.1667, 1.0, 0.4856], ["Si", 0.3333, 0.3333, 0.4856], ["Si", 0.5, 0.6667, 0.4856], ["Si", 0.5, 0.1667, 0.4856], ["Si", 0.6667, 0.5, 0.4856], ["Si", 0.8333, 0.8333, 0.4856], ["Si", 0.6667, 1.0, 0.4856], ["Si", 0.8333, 0.3333, 0.4856], ["Si", 0.0, 0.6667, 0.4856], ["Si", 0.0, 0.1667, 0.4856], ["C", 0.1667, 0.6667, 0.4719], ["C", 0.3333, 0.0, 0.4719], ["C", 0.1667, 0.1667, 0.4719], ["C", 0.3333, 0.5, 0.4719], ["C", 0.5, 0.8333, 0.4719], ["C", 0.5, 0.3333, 0.4719], ["C", 0.6667, 0.6667, 0.4719], ["C", 0.8333, 0.0, 0.4719], ["C", 0.6667, 0.1667, 0.4719], ["C", 0.8333, 0.5, 0.4719], ["C", 0.0, 0.8333, 0.4719], ["C", 0.0, 0.3333, 0.4719], ["Si", 0.1667, 0.6667, 0.4309], ["Si", 0.3333, 0.0, 0.4309], ["Si", 0.1667, 0.1667, 0.4309], ["Si", 0.3333, 0.5, 0.4309], ["Si", 0.5, 0.8333, 0.4309], ["Si", 0.5, 0.3333, 0.4309], ["Si", 0.6667, 0.6667, 0.4309], ["Si", 0.8333, 0.0, 0.4309], ["Si", 0.6667, 0.1667, 0.4309], ["Si", 0.8333, 0.5, 0.4309], ["Si", 0.0, 0.8333, 0.4309], ["Si", 0.0, 0.3333, 0.4309], ["C", 1.0, 0.5, 0.4174], ["C", 0.1667, 0.8333, 0.4174], ["C", 0.0, 0.0, 0.4174], ["C", 0.1667, 0.3333, 0.4174], ["C", 0.3333, 0.6667, 0.4174], ["C", 0.3333, 0.1667, 0.4174], ["C", 0.5, 0.5, 0.4174], ["C", 0.6667, 0.8333, 0.4174], ["C", 0.5, 1.0, 0.4174], ["C", 0.6667, 0.3333, 0.4174], ["C", 0.8333, 0.6667, 0.4174], ["C", 0.8333, 0.1667, 0.4174], ["Si", 1.0, 0.5, 0.3763], ["Si", 0.1667, 0.8333, 0.3763], ["Si", 0.0, 0.0, 0.3763], ["Si", 0.1667, 0.3333, 0.3763], ["Si", 0.3333, 0.6667, 0.3763], ["Si", 0.3333, 0.1667, 0.3763], ["Si", 0.5, 0.5, 0.3763], ["Si", 0.6667, 0.8333, 0.3763], ["Si", 0.5, 1.0, 0.3763], ["Si", 0.6667, 0.3333, 0.3763], ["Si", 0.8333, 0.6667, 0.3763], ["Si", 0.8333, 0.1667, 0.3763], ["C", 0.1667, 0.6667, 0.3626], ["C", 0.3333, 0.0, 0.3626], ["C", 0.1667, 0.1667, 0.3626], ["C", 0.3333, 0.5, 0.3626], ["C", 0.5, 0.8333, 0.3626], ["C", 0.5, 0.3333, 0.3626], ["C", 0.6667, 0.6667, 0.3626], ["C", 0.8333, 0.0, 0.3626], ["C", 0.6667, 0.1667, 0.3626], ["C", 0.8333, 0.5, 0.3626], ["C", 0.0, 0.8333, 0.3626], ["C", 0.0, 0.3333, 0.3626], ["H", 0.1667, 0.6667, 0.3394], ["H", 0.3333, 0.0, 0.3394], ["H", 0.1667, 0.1667, 0.3394], ["H", 0.3333, 0.5, 0.3394], ["H", 0.5, 0.8333, 0.3394], ["H", 0.5, 0.3333, 0.3394], ["H", 0.6667, 0.6667, 0.3394], ["H", 0.8333, 0.0, 0.3394], ["H", 0.6667, 0.1667, 0.3394], ["H", 0.8333, 0.5, 0.3394], ["H", 0.0, 0.8333, 0.3394], ["H", 0.0, 0.3333, 0.3394], ["Si", 0.9991, 0.5019, 0.0021], ["Si", 0.1643, 0.8343, 0.0007], ["Si", 0.9994, 0.0011, 0.0004], ["Si", 0.1647, 0.3327, 0.9998], ["Si", 0.3256, 0.6591, 0.9994], ["Si", 0.3419, 0.1704, 0.9982], ["Si", 0.4999, 0.4975, 0.9978], ["Si", 0.6631, 0.8333, 0.9996], ["Si", 0.4973, 0.9969, 0.0015], ["Si", 0.6677, 0.3331, 0.0021], ["Si", 0.8336, 0.6665, 0.0], ["Si", 0.8303, 0.1638, 0.0005], ["C", 0.166, 0.6681, 0.0143], ["C", 0.3324, 0.0005, 0.0133], ["C", 0.17, 0.1677, 0.0121], ["C", 0.3323, 0.4972, 0.0129], ["C", 0.4945, 0.8279, 0.0133], ["C", 0.5016, 0.3343, 0.014], ["C", 0.6661, 0.6672, 0.0122], ["C", 0.8316, 0.9987, 0.0138], ["C", 0.6657, 0.1643, 0.0143], ["C", 0.8332, 0.501, 0.0145], ["C", 0.9982, 0.8344, 0.0138], ["C", 0.9977, 0.3323, 0.0135], ["Si", 0.167, 0.6672, 0.0549], ["Si", 0.333, 0.0004, 0.0545], ["Si", 0.1682, 0.1673, 0.054], ["Si", 0.3333, 0.4993, 0.0541], ["Si", 0.4984, 0.8315, 0.0545], ["Si", 0.4998, 0.3334, 0.0545], ["Si", 0.6665, 0.6668, 0.0539], ["Si", 0.8327, 0.9994, 0.0546], ["Si", 0.6666, 0.166, 0.055], ["Si", 0.8332, 0.5005, 0.0551], ["Si", 0.9992, 0.8335, 0.0547], ["Si", 0.9994, 0.3327, 0.0547], ["C", 0.1667, 0.5, 0.0682], ["C", 0.3333, 0.8333, 0.0682], ["C", 0.1667, 1.0, 0.0682], ["C", 0.3333, 0.3333, 0.0682], ["C", 0.5, 0.6667, 0.0682], ["C", 0.5, 0.1667, 0.0682], ["C", 0.6667, 0.5, 0.0682], ["C", 0.8333, 0.8333, 0.0682], ["C", 0.6667, 1.0, 0.0682], ["C", 0.8333, 0.3333, 0.0682], ["C", 0.0, 0.6667, 0.0682], ["C", 0.0, 0.1667, 0.0682], ["Si", 0.1667, 0.5, 0.1093], ["Si", 0.3333, 0.8333, 0.1093], ["Si", 0.1667, 1.0, 0.1093], ["Si", 0.3333, 0.3333, 0.1093], ["Si", 0.5, 0.6667, 0.1093], ["Si", 0.5, 0.1667, 0.1093], ["Si", 0.6667, 0.5, 0.1093], ["Si", 0.8333, 0.8333, 0.1093], ["Si", 0.6667, 1.0, 0.1093], ["Si", 0.8333, 0.3333, 0.1093], ["Si", 0.0, 0.6667, 0.1093], ["Si", 0.0, 0.1667, 0.1093], ["C", 0.1667, 0.6667, 0.123], ["C", 0.3333, 0.0, 0.123], ["C", 0.1667, 0.1667, 0.123], ["C", 0.3333, 0.5, 0.123], ["C", 0.5, 0.8333, 0.123], ["C", 0.5, 0.3333, 0.123], ["C", 0.6667, 0.6667, 0.123], ["C", 0.8333, 0.0, 0.123], ["C", 0.6667, 0.1667, 0.123], ["C", 0.8333, 0.5, 0.123], ["C", 0.0, 0.8333, 0.123], ["C", 0.0, 0.3333, 0.123], ["Si", 0.1667, 0.6667, 0.164], ["Si", 0.3333, 0.0, 0.164], ["Si", 0.1667, 0.1667, 0.164], ["Si", 0.3333, 0.5, 0.164], ["Si", 0.5, 0.8333, 0.164], ["Si", 0.5, 0.3333, 0.164], ["Si", 0.6667, 0.6667, 0.164], ["Si", 0.8333, 0.0, 0.164], ["Si", 0.6667, 0.1667, 0.164], ["Si", 0.8333, 0.5, 0.164], ["Si", 0.0, 0.8333, 0.164], ["Si", 0.0, 0.3333, 0.164], ["C", 1.0, 0.5, 0.1775], ["C", 0.1667, 0.8333, 0.1775], ["C", 0.0, 0.0, 0.1775], ["C", 0.1667, 0.3333, 0.1775], ["C", 0.3333, 0.6667, 0.1775], ["C", 0.3333, 0.1667, 0.1775], ["C", 0.5, 0.5, 0.1775], ["C", 0.6667, 0.8333, 0.1775], ["C", 0.5, 1.0, 0.1775], ["C", 0.6667, 0.3333, 0.1775], ["C", 0.8333, 0.6667, 0.1775], ["C", 0.8333, 0.1667, 0.1775], ["Si", 1.0, 0.5, 0.2186], ["Si", 0.1667, 0.8333, 0.2186], ["Si", 0.0, 0.0, 0.2186], ["Si", 0.1667, 0.3333, 0.2186], ["Si", 0.3333, 0.6667, 0.2186], ["Si", 0.3333, 0.1667, 0.2186], ["Si", 0.5, 0.5, 0.2186], ["Si", 0.6667, 0.8333, 0.2186], ["Si", 0.5, 1.0, 0.2186], ["Si", 0.6667, 0.3333, 0.2186], ["Si", 0.8333, 0.6667, 0.2186], ["Si", 0.8333, 0.1667, 0.2186], ["C", 0.1667, 0.6667, 0.2323], ["C", 0.3333, 0.0, 0.2323], ["C", 0.1667, 0.1667, 0.2323], ["C", 0.3333, 0.5, 0.2323], ["C", 0.5, 0.8333, 0.2323], ["C", 0.5, 0.3333, 0.2323], ["C", 0.6667, 0.6667, 0.2323], ["C", 0.8333, 0.0, 0.2323], ["C", 0.6667, 0.1667, 0.2323], ["C", 0.8333, 0.5, 0.2323], ["C", 0.0, 0.8333, 0.2323], ["C", 0.0, 0.3333, 0.2323], ["H", 0.1667, 0.6667, 0.2556], ["H", 0.3333, 0.0, 0.2556], ["H", 0.1667, 0.1667, 0.2556], ["H", 0.3333, 0.5, 0.2556], ["H", 0.5, 0.8333, 0.2556], ["H", 0.5, 0.3333, 0.2556], ["H", 0.6667, 0.6667, 0.2556], ["H", 0.8333, 0.0, 0.2556], ["H", 0.6667, 0.1667, 0.2556], ["H", 0.8333, 0.5, 0.2556], ["H", 0.0, 0.8333, 0.2556], ["H", 0.0, 0.3333, 0.2556], ["O", 0.4971, 0.8396, 0.9129], ["O", 0.7868, 0.3536, 0.6739], ["O", 0.2606, 0.5847, 0.9066], ["O", 0.2074, 0.8274, 0.9125], ["O", 0.8695, 0.0779, 0.7279], ["O", 0.3703, 0.6198, 0.8445], ["O", 0.2914, 0.627, 0.9641], ["Ta", 0.2803, 0.9035, 0.7852], ["Sr", 0.818, 0.5233, 0.8776], ["O", 0.4987, 0.5116, 0.6315], ["Ta", 0.4617, 0.5024, 0.8461], ["O", 0.5089, 0.6666, 0.6747], ["Ta", 0.821, 0.9684, 0.8025], ["O", 0.0999, 0.1103, 0.9092], ["O", 0.6689, 0.2311, 0.775], ["O", 0.4526, 0.9339, 0.8654], ["O", 0.208, 0.0825, 0.8484], ["O", 0.8017, 0.7988, 0.7844], ["O", 0.0904, 0.087, 0.6817], ["O", 0.7213, 0.0481, 0.6759], ["O", 0.1828, 0.0125, 0.7884], ["Ta", 0.3791, 0.3535, 0.7312], ["O", 0.7379, 0.4933, 0.8032], ["Ta", 0.12, 0.3559, 0.7875], ["O", 0.0036, 0.5533, 0.9157], ["O", 0.6666, 0.1978, 0.8344], ["O", 0.5468, 0.3113, 0.7197], ["O", 0.9705, 0.5808, 0.6969], ["Ta", 0.6066, 0.292, 0.8054], ["O", 0.3173, 0.9199, 0.7461], ["Ta", 0.6741, 0.5977, 0.7774], ["O", 0.6928, 0.5585, 0.6846], ["O", 0.134, 0.7276, 0.7989], ["O", 0.6311, 0.1519, 0.9203], ["O", 0.2614, 0.9625, 0.6873], ["O", 0.0053, 0.5023, 0.6318], ["O", 0.5761, 0.0572, 0.7296], ["Ta", 0.5434, 0.2575, 0.9357], ["O", 0.6687, 0.8236, 0.6295], ["Ta", 0.6696, 0.1747, 0.6527], ["Ta", 0.3071, 0.7673, 0.8912], ["O", 0.3171, 0.1552, 0.632], ["O", 0.8263, 0.1816, 0.6286], ["O", 0.4744, 0.317, 0.837], ["O", 0.0057, 0.5144, 0.9662], ["O", 0.9965, 0.0149, 0.9648], ["O", 0.5032, 0.4922, 0.9633], ["O", 0.8155, 0.3319, 0.7259], ["O", 0.6223, 0.5983, 0.8675], ["O", 0.1988, 0.3564, 0.6312], ["O", 0.5172, 0.0073, 0.6291], ["Ta", 0.7673, 0.4746, 0.7103], ["O", 0.8224, 0.8633, 0.6806], ["O", 0.6458, 0.3068, 0.6279], ["O", 0.3426, 0.6552, 0.6301], ["Ta", 0.9743, 0.1353, 0.9365], ["O", 0.7841, 0.5691, 0.7456], ["Sr", 0.4059, 0.8339, 0.6688], ["Ta", 0.132, 0.489, 0.9386], ["O", 0.2579, 0.3372, 0.8162], ["O", 0.9923, 0.2816, 0.6814], ["O", 0.2127, 0.5596, 0.6774], ["O", 0.5052, 0.9964, 0.9661], ["O", 0.905, 0.7407, 0.9088], ["O", 0.9454, 0.2942, 0.7696], ["O", 0.004, 0.125, 0.8034], ["Ta", 0.2162, 0.6245, 0.8222], ["O", 0.5459, 0.5759, 0.8078], ["O", 0.6302, 0.4214, 0.9136], ["O", 0.4202, 0.0691, 0.8116], ["O", 0.8481, 0.6654, 0.9641], ["O", 0.3393, 0.3932, 0.6936], ["Ta", 0.4167, 0.0853, 0.7161], ["O", 0.7042, 0.9427, 0.8356], ["O", 0.1383, 0.3284, 0.9635], ["O", 0.1804, 0.7032, 0.8575], ["Ta", 0.2889, 0.1808, 0.812], ["O", 0.713, 0.0147, 0.7798], ["Ta", 0.9029, 0.0739, 0.6887], ["O", 0.3906, 0.1546, 0.9038], ["Ta", 0.2573, 0.1792, 0.8847], ["O", 0.1662, 0.8502, 0.6319], ["O", 0.5171, 0.1208, 0.6797], ["O", 0.8033, 0.0073, 0.9172], ["Ta", 0.004, 0.4603, 0.6714], ["O", 0.4474, 0.2853, 0.7824], ["Ta", 0.5504, 0.9903, 0.832], ["O", 0.2903, 0.1483, 0.7308], ["O", 0.5247, 0.5341, 0.7488], ["O", 0.8137, 0.6704, 0.6307], ["Ta", 0.6957, 0.7049, 0.6585], ["O", 0.8263, 0.149, 0.9642], ["O", 0.0193, 0.3124, 0.9174], ["O", 0.1485, 0.8308, 0.9656], ["O", 0.3279, 0.3736, 0.8777], ["Sr", 0.6423, 0.6574, 0.9271], ["Ta", 0.1714, 0.0104, 0.6549], ["Ta", 0.3383, 0.4994, 0.6583], ["O", 0.0686, 0.4337, 0.8242], ["Ta", 0.6287, 0.9852, 0.9372], ["O", 0.2232, 0.3281, 0.7556], ["Ta", 0.0072, 0.7088, 0.9367], ["Ta", 0.7638, 0.1669, 0.7465], ["O", 0.409, 0.8389, 0.8064], ["O", 0.0147, 0.9945, 0.63], ["O", 0.6543, 0.8462, 0.9639], ["O", 0.6768, 0.3305, 0.9669], ["O", 0.3752, 0.1817, 0.963], ["O", 0.2454, 0.5574, 0.784]]}, "definitions": "The barrier for holes is the channel's valence edge less the insulator's, and that for electrons is the insulator's conduction edge less the channel's. By our own rule, the glass's valence edge passes over one filled level for every 20 anions, which in oxides usually puts it 0.2 to 0.7 eV under the highest, and with nitrogen can put it further. Its conduction edge passes over up to as many empty levels that are spread over fewer than ten atoms.", "run_times": ["r²SCAN and HSE06 on the channel's crystal (8 atoms): 8 s on 16 vCPUs (Intel Xeon).", "melt, quench and vibrations of the glass with PET-MAD, 6 runs (97 atoms): 2,061 to 2,220 s each on 4 vCPUs (AMD EPYC).", "r²SCAN relaxation of the glass in the DFT code, 6 runs (97 atoms): 237 to 556 s each on 16 vCPUs (AMD EPYC, Intel Xeon).", "levels of the glass in the DFT code, once with HSE06 and twice with dielectric-dependent PBE0, 6 runs (97 atoms): 220 to 418 s each on 16 vCPUs (AMD EPYC, Intel Xeon).", "melt and quench of the insulator on the channel with PET-MAD, 10 runs (277 atoms): 1,238 to 3,341 s each on 16 vCPUs (AMD EPYC).", "r²SCAN relaxation of the stack in the DFT code, 10 runs (373 atoms): 263 to 533 s each on 16 vCPUs (AMD EPYC, Intel Xeon)."]}